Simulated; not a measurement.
{"material": "Sb(0001) on VB(111) (CrB structure)", "family": "metal films on borides", "design": {"metal": "Sb(0001)", "substrate": "VB(111)"}, "interface": "Sb(0001) on VB(111) (CrB structure)", "metal_structure": "α-arsenic", "model": "A clean film on a clean face, at 0 K. It is strained to a common cell with at least six of its atoms to a layer, and never to a smaller one or a multiple of that, even where the two lattices match, so it usually meets the face at many different sites. The work of adhesion is the work to part them, or twice the metal's surface energy if that is less. The contact angle follows from it by the Young–Dupré equation.", "method": "r²SCAN+rVV10 with PAW at 450 eV, in the DFT code. The learned potential PET-MAD searched for the face's reconstruction and the film's placing, and DFT relaxed the lowest that it found, with the ceramic's lower half held and the film's outer layers rigid. There is no dipole correction. The metal's surface energy is for the film's own strain, by r²SCAN+rVV10, with its own PAW datasets and a smooth cutoff centred on 300 eV. The crystal was strained in the plane as the film is, and its planes' spacing was relaxed. A slab of eight such planes, with one cell in the plane and so no room to reconstruct, was relaxed along its normal, and counted from that crystal. Left free, its planes had moved sideways by under 0.5 Å. With no strain that method gives 0.29 J/m², against 0.30 at 450 eV in the DFT code. Each material's crystal, the ceramic's surface energy and an insulator's band edges were calculated once beforehand, and aren't among this design's timed runs. The crystals and edges are from the DFT code, and a surface energy whose method isn't given above is from the DFT code.", "check_against_measurements": {"summary": "The work of adhesion was compared with published wetting, mostly read at second hand (Samsonov 1973, Passerone 2006 and 2007, and others). Nearly all is of liquid drops, whose works were divided by 0.78, the median ratio of the liquids' measured tensions to the calculated surface energies. On 18 pairs, changes were 1.21 J/m² off, against 1.36 for predicting none. All 18 were calculated to wet fully, though 13 were measured at over 90°, perhaps on oxidised faces. Each value is then twice the metal's surface energy, whatever the substrate. With one disputed pair, Cu on TiB₂, the method is no better than predicting no change. The height is unchecked. Those pairs are all on TiB₂, ZrB₂ and HfB₂, so the other borides are unchecked, as are films of Sb, Bi and compounds.", "properties": {"work of adhesion": {"bar": "missed, with an error in a change of 1.21 J/m² where at most 0.45 was allowed, and 55% of signs right where 80% were needed", "least_change_taken_as_resolved": "1.3 J/m²"}}}, "caution": "Some of these results are doubtful; see the notes after them.", "work_of_adhesion_J_per_m2": 0.45, "work_to_part_J_per_m2": 1.34, "work_to_part_before_sides_relax_J_per_m2": 1.83, "work_to_part_by_PET_MAD_J_per_m2": 0.99, "given_back_as_sides_relax_J_per_m2": {"film": 0.4, "ceramic": 0.08}, "contact_angle_degrees": 0, "metal_surface_energy_J_per_m2": 0.22, "ceramic_surface_energy_mean_of_both_faces_J_per_m2": 3.82, "first_layer_above_highest_ceramic_atom_angstrom": 2.09, "first_layer_to_nearest_ceramic_atom": {"Sb–B": {"least_angstrom": 2.31, "mean_angstrom": 2.75, "film_atoms": 7, "film_atoms_near_the_least": 2, "near_means_within_angstrom": 0.35}, "Sb–V": {"least_angstrom": 2.62, "mean_angstrom": 2.73, "film_atoms": 7, "film_atoms_near_the_least": 7, "near_means_within_angstrom": 0.35}}, "in_the_top_angstrom_of_a_cell_of_the_bare_face": "2 B and 2 V", "area_angstrom2": 104.9, "film_principal_strains": [-0.0227, -0.0548], "angle_as_laid_between_film_shortest_in_plane_bond_and_face_shortest_repeat_degrees": 0.0, "k_mesh": [6, 1, 1], "crystals": ["VB is indexed in Cmcm, with a = 3.025 Å, b = 7.993 Å, c = 2.954 Å, as DFT relaxed it. It started from the Crystallography Open Database's entry 2107291, which PET-MAD relaxed first.", "Sb is indexed in R-3m, with a = 4.328 Å, c = 11.344 Å, as DFT relaxed it. It started from the Crystallography Open Database's entry 9009655, which PET-MAD relaxed first."], "structure_relaxed_by_PET_MAD": {"cell_angstrom": [[1.071, 4.091, 0.0], [-23.499, 8.181, 0.0], [0.0, 0.0, 31.311]], "elements": ["B", "B", "B", "B", "B", "B", "V", "V", "V", "V", "V", "V", "V", "V", "V", "V", "V", "V", "B", "B", "B", "B", "B", "B", "B", "B", "B", "B", "B", "B", "V", "V", "V", "V", "V", "V", "V", "V", "V", "V", "V", "V", "B", "B", "B", "B", "B", "B", "B", "B", "B", "B", "B", "B", "V", "V", "V", "V", "V", "V", "V", "V", "V", "V", "V", "V", "B", "B", "B", "B", "B", "B", "B", "B", "B", "B", "B", "B", "V", "V", "V", "V", "V", "V", "V", "V", "V", "V", "V", "V", "B", "B", "B", "B", "B", "B", "B", "B", "B", "B", "B", "B", "V", "V", "V", "V", "V", "V", "V", "V", "V", "V", "V", "V", "B", "B", "B", "B", "B", "B", "Sb", "Sb", "Sb", "Sb", "Sb", "Sb", "Sb", "Sb", "Sb", "Sb", "Sb", "Sb", "Sb", "Sb", "Sb", "Sb", "Sb", "Sb", "Sb", "Sb", "Sb", "Sb", "Sb", "Sb", "Sb", "Sb", "Sb", "Sb", "Sb", "Sb", "Sb", "Sb", "Sb", "Sb", "Sb", "Sb", "Sb", "Sb", "Sb", "Sb", "Sb", "Sb"], "positions_angstrom": [[-3.172, 3.619, 5.5], [-7.445, 3.619, 5.5], [-10.648, 7.709, 5.5], [-14.921, 7.709, 5.5], [-19.195, 7.709, 5.5], [-22.397, 11.8, 5.5], [-0.024, 1.686, 5.672], [-4.297, 1.686, 5.672], [-7.5, 5.777, 5.672], [-11.773, 5.777, 5.672], [-16.046, 5.777, 5.672], [-19.249, 9.867, 5.672], [-1.021, 4.152, 6.098], [-5.295, 4.152, 6.098], [-9.568, 4.152, 6.098], [-12.771, 8.243, 6.098], [-17.044, 8.243, 6.098], [-21.317, 8.243, 6.098], [-2.204, 2.276, 6.079], [-6.477, 2.276, 6.079], [-9.68, 6.367, 6.079], [-13.953, 6.367, 6.079], [-18.226, 6.367, 6.079], [-21.429, 10.457, 6.079], [-3.124, 1.46, 7.49], [-6.327, 5.551, 7.49], [-10.6, 5.551, 7.49], [-14.874, 5.551, 7.49], [-18.076, 9.641, 7.49], [-22.35, 9.641, 7.49], [-3.235, 3.667, 7.68], [-7.508, 3.667, 7.68], [-10.711, 7.758, 7.68], [-14.984, 7.758, 7.68], [-19.258, 7.758, 7.68], [-22.46, 11.848, 7.68], [-1.03, 2.022, 8.067], [-5.303, 2.022, 8.067], [-8.506, 6.113, 8.067], [-12.779, 6.113, 8.067], [-17.052, 6.113, 8.067], [-20.255, 10.203, 8.067], [-1.128, 4.237, 8.267], [-5.402, 4.237, 8.267], [-9.675, 4.237, 8.267], [-12.878, 8.328, 8.267], [-17.151, 8.328, 8.267], [-21.424, 8.328, 8.267], [-2.066, 3.414, 9.541], [-6.34, 3.414, 9.541], [-9.542, 7.505, 9.541], [-13.816, 7.505, 9.541], [-18.089, 7.505, 9.541], [-21.292, 11.596, 9.541], [-3.236, 1.535, 9.714], [-6.439, 5.626, 9.714], [-10.712, 5.626, 9.714], [-14.986, 5.626, 9.714], [-18.188, 9.716, 9.714], [-22.462, 9.716, 9.714], [0.041, 3.983, 10.129], [-4.232, 3.981, 10.136], [-8.505, 3.986, 10.128], [-11.705, 8.077, 10.128], [-15.978, 8.076, 10.136], [-20.252, 8.073, 10.128], [-1.13, 2.1, 10.299], [-5.404, 2.098, 10.302], [-8.605, 6.194, 10.296], [-12.874, 6.195, 10.297], [-17.148, 6.192, 10.302], [-20.353, 10.28, 10.297], [-2.067, 1.28, 11.596], [-5.268, 5.366, 11.603], [-9.54, 5.377, 11.595], [-13.806, 5.378, 11.592], [-17.004, 9.465, 11.607], [-21.285, 9.462, 11.597], [-2.163, 3.487, 11.786], [-6.433, 3.485, 11.789], [-9.634, 7.586, 11.773], [-13.9, 7.587, 11.778], [-18.168, 7.583, 11.788], [-21.381, 11.67, 11.779], [0.048, 1.845, 12.164], [-4.23, 1.838, 12.167], [-7.43, 5.94, 12.156], [-11.696, 5.944, 12.167], [-15.964, 5.936, 12.171], [-19.172, 10.024, 12.158], [-0.066, 4.05, 12.349], [-4.334, 4.047, 12.368], [-8.599, 4.065, 12.345], [-11.788, 8.158, 12.346], [-16.062, 8.15, 12.372], [-20.353, 8.141, 12.35], [-0.965, 3.222, 13.714], [-5.244, 3.213, 13.711], [-8.446, 7.307, 13.619], [-12.695, 7.328, 13.632], [-16.956, 7.329, 13.718], [-20.186, 11.397, 13.724], [-2.152, 1.348, 13.796], [-5.38, 5.426, 13.808], [-9.623, 5.443, 13.817], [-13.892, 5.441, 13.794], [-17.096, 9.544, 13.818], [-21.374, 9.528, 13.795], [-3.152, 3.804, 14.197], [-7.448, 3.8, 14.187], [-10.643, 7.9, 14.229], [-14.862, 7.904, 14.217], [-19.171, 7.91, 14.157], [-22.373, 11.984, 14.134], [-0.018, 1.884, 14.349], [-4.342, 1.891, 14.331], [-7.493, 6.005, 14.322], [-11.732, 6.004, 14.336], [-15.979, 6.014, 14.334], [-19.204, 10.088, 14.323], [-8.615, 7.618, 16.106], [-4.874, 8.919, 16.501], [-25.485, 14.106, 16.391], [-16.073, 9.486, 16.436], [-11.844, 11.006, 16.223], [-22.653, 11.21, 16.636], [-18.712, 12.464, 16.692], [-7.21, 9.51, 18.09], [-4.244, 6.585, 18.08], [-24.96, 11.8, 18.198], [-14.355, 11.237, 17.968], [-11.126, 8.594, 17.771], [-21.039, 13.012, 18.246], [-18.236, 10.098, 18.342], [-9.631, 10.102, 20.519], [-6.732, 7.18, 20.519], [-3.834, 4.258, 20.519], [-16.497, 11.855, 20.519], [-13.599, 8.933, 20.519], [-23.364, 13.608, 20.519], [-20.466, 10.686, 20.519], [-9.021, 7.765, 22.03], [-5.053, 8.933, 22.03], [-25.653, 14.193, 22.03], [-15.888, 9.518, 22.03], [-11.92, 10.686, 22.03], [-22.755, 11.271, 22.03], [-18.786, 12.44, 22.03], [-7.342, 9.518, 24.301], [-4.444, 6.596, 24.301], [-25.044, 11.855, 24.301], [-14.208, 11.271, 24.301], [-11.31, 8.349, 24.301], [-21.075, 13.024, 24.301], [-18.177, 10.102, 24.301], [-9.631, 10.102, 25.811], [-6.732, 7.18, 25.811], [-3.834, 4.258, 25.811], [-16.497, 11.855, 25.811], [-13.599, 8.933, 25.811], [-23.364, 13.608, 25.811], [-20.466, 10.686, 25.811]]}, "structure_relaxed_by_DFT": {"cell_angstrom": [[1.071, 4.091, 0.0], [-23.499, 8.181, 0.0], [0.0, 0.0, 31.311]], "elements": ["B", "B", "B", "B", "B", "B", "V", "V", "V", "V", "V", "V", "V", "V", "V", "V", "V", "V", "B", "B", "B", "B", "B", "B", "B", "B", "B", "B", "B", "B", "V", "V", "V", "V", "V", "V", "V", "V", "V", "V", "V", "V", "B", "B", "B", "B", "B", "B", "B", "B", "B", "B", "B", "B", "V", "V", "V", "V", "V", "V", "V", "V", "V", "V", "V", "V", "B", "B", "B", "B", "B", "B", "B", "B", "B", "B", "B", "B", "V", "V", "V", "V", "V", "V", "V", "V", "V", "V", "V", "V", "B", "B", "B", "B", "B", "B", "B", "B", "B", "B", "B", "B", "V", "V", "V", "V", "V", "V", "V", "V", "V", "V", "V", "V", "B", "B", "B", "B", "B", "B", "Sb", "Sb", "Sb", "Sb", "Sb", "Sb", "Sb", "Sb", "Sb", "Sb", "Sb", "Sb", "Sb", "Sb", "Sb", "Sb", "Sb", "Sb", "Sb", "Sb", "Sb", "Sb", "Sb", "Sb", "Sb", "Sb", "Sb", "Sb", "Sb", "Sb", "Sb", "Sb", "Sb", "Sb", "Sb", "Sb", "Sb", "Sb", "Sb", "Sb", "Sb", "Sb"], "positions_angstrom": [[-3.172, 3.619, 5.5], [-7.445, 3.619, 5.5], [-10.648, 7.709, 5.5], [-14.921, 7.709, 5.5], [-19.195, 7.709, 5.5], [-22.397, 11.8, 5.5], [-0.024, 1.686, 5.672], [-4.297, 1.686, 5.672], [-7.5, 5.777, 5.672], [-11.773, 5.777, 5.672], [-16.046, 5.777, 5.672], [-19.249, 9.867, 5.672], [-1.021, 4.152, 6.098], [-5.295, 4.152, 6.098], [-9.568, 4.152, 6.098], [-12.771, 8.243, 6.098], [-17.044, 8.243, 6.098], [-21.317, 8.243, 6.098], [-2.204, 2.276, 6.079], [-6.477, 2.276, 6.079], [-9.68, 6.367, 6.079], [-13.953, 6.367, 6.079], [-18.226, 6.367, 6.079], [-21.429, 10.457, 6.079], [-3.124, 1.46, 7.49], [-6.327, 5.551, 7.49], [-10.6, 5.551, 7.49], [-14.874, 5.551, 7.49], [-18.076, 9.641, 7.49], [-22.35, 9.641, 7.49], [-3.235, 3.667, 7.68], [-7.508, 3.667, 7.68], [-10.711, 7.758, 7.68], [-14.984, 7.758, 7.68], [-19.258, 7.758, 7.68], [-22.46, 11.848, 7.68], [-1.03, 2.022, 8.067], [-5.303, 2.022, 8.067], [-8.506, 6.113, 8.067], [-12.779, 6.113, 8.067], [-17.052, 6.113, 8.067], [-20.255, 10.203, 8.067], [-1.128, 4.237, 8.267], [-5.402, 4.237, 8.267], [-9.675, 4.237, 8.267], [-12.878, 8.328, 8.267], [-17.151, 8.328, 8.267], [-21.424, 8.328, 8.267], [-2.066, 3.414, 9.541], [-6.34, 3.414, 9.541], [-9.542, 7.505, 9.541], [-13.816, 7.505, 9.541], [-18.089, 7.505, 9.541], [-21.292, 11.596, 9.541], [-3.236, 1.535, 9.714], [-6.439, 5.626, 9.714], [-10.712, 5.626, 9.714], [-14.986, 5.626, 9.714], [-18.188, 9.716, 9.714], [-22.462, 9.716, 9.714], [0.043, 3.985, 10.126], [-4.228, 3.986, 10.127], [-8.5, 3.991, 10.114], [-11.705, 8.086, 10.128], [-15.98, 8.08, 10.123], [-20.255, 8.075, 10.123], [-1.128, 2.1, 10.302], [-5.397, 2.102, 10.293], [-8.598, 6.2, 10.292], [-12.874, 6.2, 10.309], [-17.151, 6.197, 10.301], [-20.353, 10.283, 10.3], [-2.063, 1.274, 11.588], [-5.256, 5.368, 11.578], [-9.527, 5.381, 11.574], [-13.806, 5.383, 11.619], [-17.019, 9.465, 11.59], [-21.289, 9.452, 11.58], [-2.16, 3.486, 11.772], [-6.42, 3.487, 11.758], [-9.627, 7.594, 11.752], [-13.893, 7.59, 11.793], [-18.182, 7.583, 11.775], [-21.387, 11.665, 11.766], [0.047, 1.842, 12.164], [-4.226, 1.846, 12.152], [-7.411, 5.95, 12.14], [-11.685, 5.953, 12.155], [-15.981, 5.949, 12.153], [-19.191, 10.028, 12.164], [-0.062, 4.045, 12.353], [-4.326, 4.05, 12.351], [-8.577, 4.073, 12.315], [-11.786, 8.164, 12.364], [-16.093, 8.154, 12.345], [-20.364, 8.14, 12.358], [-0.992, 3.216, 13.705], [-5.265, 3.236, 13.698], [-8.442, 7.323, 13.568], [-12.677, 7.334, 13.709], [-16.999, 7.332, 13.734], [-20.236, 11.407, 13.744], [-2.152, 1.343, 13.774], [-5.366, 5.435, 13.759], [-9.591, 5.456, 13.769], [-13.863, 5.467, 13.876], [-17.128, 9.54, 13.79], [-21.403, 9.526, 13.753], [-3.162, 3.809, 14.209], [-7.416, 3.816, 14.178], [-10.573, 7.92, 14.219], [-14.918, 7.929, 14.152], [-19.213, 7.916, 14.207], [-22.413, 11.975, 14.204], [-0.021, 1.875, 14.346], [-4.361, 1.902, 14.294], [-7.468, 6.025, 14.311], [-11.672, 6.027, 14.317], [-16.012, 6.014, 14.306], [-19.256, 10.093, 14.333], [-8.45, 7.606, 15.98], [-5.125, 8.836, 16.542], [-25.665, 14.025, 16.304], [-16.509, 9.426, 16.44], [-12.786, 11.114, 16.365], [-22.99, 11.351, 16.773], [-19.019, 12.456, 16.715], [-7.454, 9.578, 18.102], [-4.393, 6.5, 18.027], [-25.3, 11.83, 18.402], [-14.944, 11.176, 18.15], [-11.519, 8.594, 16.684], [-21.3, 13.107, 18.291], [-18.591, 10.116, 18.419], [-10.046, 10.167, 20.679], [-7.148, 7.245, 20.679], [-4.25, 4.323, 20.679], [-16.913, 11.92, 20.679], [-14.015, 8.998, 20.679], [-23.78, 13.673, 20.679], [-20.882, 10.751, 20.679], [-9.437, 7.829, 22.189], [-5.468, 8.998, 22.189], [-26.069, 14.257, 22.189], [-16.304, 9.582, 22.189], [-12.335, 10.751, 22.189], [-23.171, 11.336, 22.189], [-19.202, 12.504, 22.189], [-7.757, 9.582, 24.46], [-4.859, 6.661, 24.46], [-25.46, 11.92, 24.46], [-14.624, 11.336, 24.46], [-11.726, 8.414, 24.46], [-21.491, 13.089, 24.46], [-18.593, 10.167, 24.46], [-10.046, 10.167, 25.971], [-7.148, 7.245, 25.971], [-4.25, 4.323, 25.971], [-16.913, 11.92, 25.971], [-14.015, 8.998, 25.971], [-23.78, 13.673, 25.971], [-20.882, 10.751, 25.971]]}, "work_of_adhesion_is_capped": "The calculated work to part is larger than the metal's own work of cohesion, so the work of adhesion is the latter. The work to part is the interface's, and a margin of under about 0.1 J/m² doesn't settle which would break first.", "notes_on_the_results": {"warnings": ["To fit the cell, the film's area is reduced by over 5%. The metal's surface energy is that strained film's. The comparison with measurements used unstrained ones, so it doesn't test this one.", "The work to part, the contact angle and any cap on the work of adhesion are the strained film's too. A thick film or a drop would shed the strain, and its values would need a less strained cell."]}, "run_times": ["search of a film's placings with PET-MAD (162 atoms): 88 s on 16 vCPUs (Intel Xeon).", "r²SCAN+rVV10 relaxation of a slab, 5 runs (42 to 162 atoms): 29 to 1,039 s each on 16 vCPUs (AMD EPYC).", "r²SCAN+rVV10 relaxation of a metal's crystal and slab, 4 runs (8 atoms): 15 to 52 s each on 16 vCPUs (AMD EPYC, Intel Xeon)."]}